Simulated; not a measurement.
{"formula": "TlYV2O8", "space_group": "I-4m2", "property": "band gap", "method": {"name": "HSE06, without phonons or spin–orbit coupling, but for the values that name the coupling", "program": "dft", "known_error": "In our tests on 25 oxides of early transition metals to which it gave 2 to 4 eV, HSE06 missed the measured gap, mostly an edge of absorption, by 0.4 eV on average, and was usually too wide."}, "notes": ["The change that spin–orbit coupling makes to the gap is from HSE06 made self-consistent with it."], "values": {"band_gap_eV": 3.13, "gap_type": "direct", "valence_top_at": "Γ", "conduction_bottom_at": "Γ", "least_direct_gap_eV": 3.13, "band_gap_with_spin_orbit_eV": 3.14, "least_direct_gap_with_spin_orbit_eV": 3.14}, "structure": {"cell": {"a": 7.065, "c": 6.347}, "sites": [["Tl", "2a", 0, 0, 0], ["Y", "2c", 0, 0.5, 0.25], ["V", "2b", 0, 0, 0.5], ["V", "2d", 0, 0.5, 0.75], ["O", "8i", 0.1889, 0, 0.6676], ["O", "8i", 0.3143, 0, 0.0768]], "relaxed_in": "r²SCAN", "starting_structure": "a calculated one from the Alexandria database"}, "ground_state": {"method": "r²SCAN", "program": "dft", "energy_above_hull_meV_per_atom": 32, "band_gap_eV": 2.1, "band_gap_with_spin_orbit_eV": 2.11, "magnetic_order": "none"}, "run_times": {"this_property": ["HSE06 single point, 2 runs (12 atoms): 12 s (4×4×4 k-mesh) and 12 s (3×3×3 k-mesh) on 16 vCPUs (Intel Xeon).", "HSE06+SOC single point (12 atoms, 3×3×3 k-mesh): 41 s on 16 vCPUs (Intel Xeon).", "Together these used 17 vCPU-minutes."]}}